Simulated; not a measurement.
{"formula": "Y2NiP", "space_group": "Amm2", "property": "orbital make-up of the electronic states", "method": {"name": "r²SCAN, with Löwdin's projections of the states", "program": "our DFT code", "known_error": "In our tests on 61 crystals, our DFT code and VASP agreed within 0.05 eV on a centre and 1 point on a share nine times in ten, but another choice of orbitals often changes a share by 10 to 60% of itself, and typically moves a centre by 0.1 eV, or by 0.3 for an early metal's d and 0.7 for a metal's p."}, "notes": ["Our DFT code projects the states on free atoms' orbitals, made orthogonal by Löwdin's method, and our own script averages over energy, so counts and shares are approximate.", "A shell's centre is the mean energy of the middle 80% of its filled states, over all its element's atoms, and its marks are the means around their 10% and 90% points. Its count includes its share of the bonds, so a formally empty shell has one too.", "Energies are from the Fermi level, and states are counted down to −12 eV, or −17 for Y 4d and P 3p. A shell may have gaps between its marks, so its centre is a mean and needn't be a level. Weight in a distant band can pull a mark far out, and the centre too.", "Densities of states are of both spins, and are converged to about 5%, except beside narrow peaks and in dips. Those at the Fermi level are averaged over about 0.1 eV, so beside a steep edge they take in its tail.", "The rest of the states lies in shells that aren't named, such as most elements' outer s, or in no orbital, as between the atoms. Most metals' empty p shells aren't projected on, so their neighbours' counts and shares take in part of that weight.", "The d shell of Y is wide enough to take in part of the neighbours' states, so its weight in the filled states and at the Fermi level can be too high."], "caution": "The crystal's structure or ground state is in some doubt; see the notes after the results.", "structure": {"cell": {"a": 3.977, "b": 3.908, "c": 10.457}, "sites": [["Y", "2a", 0, 0, 0], ["Y", "2b", 0.5, 0, 0.2785], ["Ni", "2a", 0, 0, 0.7095], ["P", "2b", 0.5, 0, 0.5694]], "relaxed_in": "r²SCAN", "starting_structure": "a calculated one from the Alexandria database"}, "values": {"filled_shells": {"Y 4d": {"electrons_per_atom": 2.1, "centre_eV": -2.44, "lower_mark_eV": null, "upper_mark_eV": -0.5}, "Ni 3d": {"electrons_per_atom": 8.9, "centre_eV": -1.97, "lower_mark_eV": -3.0, "upper_mark_eV": -1.2}, "P 3p": {"electrons_per_atom": 4.0, "centre_eV": -3.81, "lower_mark_eV": -5.2, "upper_mark_eV": -1.4}}, "states_at_the_fermi_level_per_eV_per_atom": 0.63, "mean_states_per_eV_per_atom_in_ranges_from_the_fermi_level": {"−1.5 to 0 eV": 0.68, "−0.3 to 0 eV": 0.47, "0 to 0.3 eV": 0.88, "0 to 1.5 eV": 0.71}, "shares_at_the_fermi_level_percent": {"Y 4d": 65, "Ni 3d": 16, "P 3p": 4, "the rest": 15}, "states_at_the_fermi_level_per_eV_per_atom_of_its_element": {"Y 4d": 0.82, "Ni 3d": 0.4, "P 3p": 0.097}}, "ground_state": {"method": "r²SCAN", "program": "our DFT code", "energy_above_hull_meV_per_atom": 67, "magnetic_order": "ferromagnetic", "kind_of_order_is_decided_in_this_method": false}, "notes_on_the_results": {"notes": ["Part of Y 4d lies far down, among the s bands, which pull its lower mark down to −6.7 eV, so that isn't given as a value.", "Within 1.5 eV of the Fermi level the density of states, per eV and atom and averaged over about 0.1 eV, is highest (1.47) at the lower end of that range. Within 1.5 eV of the Fermi level it is lowest (0.27) at −0.60 eV.", "The remaining notes are on the crystal's structure and ground state.", "DFT often gives a metal weak moments that the real one lacks, so this one's may not be real."]}, "run_times": {"this_property": ["Our DFT code, r²SCAN single point with density of states (4 atoms, 900 k-points, 5,508-point k-mesh for the density of states, spin-polarised): 59 s on 16 vCPUs (AMD EPYC)."]}}